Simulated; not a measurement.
{"formula": "Nb3BP", "space_group": "Cmcm", "property": "orbital make-up of the electronic states", "method": {"name": "r²SCAN, with Löwdin's projections of the states", "program": "our DFT code", "known_error": "In our tests on 61 crystals, our DFT code and VASP agreed within 0.05 eV on a centre and 1 point on a share nine times in ten, but another choice of orbitals often changes a share by 10 to 60% of itself, and typically moves a centre by 0.1 eV, or by 0.3 for an early metal's d and 0.7 for a metal's p."}, "notes": ["Our DFT code projects the states on free atoms' orbitals, made orthogonal by Löwdin's method, and our own script averages over energy, so counts and shares are approximate.", "A shell's centre is the mean energy of the middle 80% of its filled states, over all its element's atoms, and its marks are the means around their 10% and 90% points. Its count includes its share of the bonds, so a formally empty shell has one too.", "Energies are from the Fermi level, and states are counted down to −17 eV. A shell may have gaps between its marks, so its centre is a mean and needn't be a level. Weight in a distant band can pull a mark far out, and the centre too.", "Densities of states are of both spins, and are converged to about 5%, except beside narrow peaks and in dips. Those at the Fermi level are averaged over about 0.1 eV, so beside a steep edge they take in its tail.", "The rest of the states lies in shells that aren't named, such as most elements' outer s, or in no orbital, as between the atoms. Most metals' empty p shells aren't projected on, so their neighbours' counts and shares take in part of that weight."], "values": {"filled_shells": {"Nb 4d": {"electrons_per_atom": 4.2, "centre_eV": -2.98, "lower_mark_eV": -6.7, "upper_mark_eV": -0.8}, "B 2p": {"electrons_per_atom": 2.4, "centre_eV": -3.25, "lower_mark_eV": -5.2, "upper_mark_eV": -1.7}, "P 3p": {"electrons_per_atom": 3.5, "centre_eV": -4.93, "lower_mark_eV": -6.4, "upper_mark_eV": -2.8}}, "states_at_the_fermi_level_per_eV_per_atom": 0.46, "mean_states_per_eV_per_atom_in_ranges_from_the_fermi_level": {"−1.5 to 0 eV": 0.39, "−0.3 to 0 eV": 0.39, "0 to 0.3 eV": 0.49, "0 to 1.5 eV": 0.62}, "shares_at_the_fermi_level_percent": {"Nb 4d": 85, "B 2p": 6, "P 3p": 4, "the rest": 5}, "states_at_the_fermi_level_per_eV_per_atom_of_its_element": {"Nb 4d": 0.65, "B 2p": 0.14, "P 3p": 0.085}}, "structure": {"cell": {"a": 3.376, "b": 10.408, "c": 8.298}, "sites": [["Nb", "4c", 0, 0.068, 0.25], ["Nb", "8f", 0, 0.3613, 0.0617], ["B", "4a", 0, 0, 0], ["P", "4c", 0, 0.7448, 0.25]], "relaxed_in": "r²SCAN", "starting_structure": "a calculated one from the Open Quantum Materials Database"}, "ground_state": {"method": "r²SCAN", "program": "our DFT code", "energy_above_hull_meV_per_atom": 99, "magnetic_order": "none"}, "notes_on_the_results": {"notes": ["Within 1.5 eV of the Fermi level the density of states, per eV and atom and averaged over about 0.1 eV, is highest (0.73) at +1.35 eV. Within 1.5 eV of the Fermi level it is lowest (0.30) at −0.75 eV."]}, "run_times": {"this_property": ["Our DFT code, r²SCAN single point with density of states (10 atoms, 605 k-points, 3,200-point k-mesh for the density of states): 46 s on 16 vCPUs (Intel Xeon)."]}}